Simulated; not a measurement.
{"formula": "Sr4BiNTe", "space_group": "Cmcm", "property": "relaxed structure and formation energy", "method": {"name": "r²SCAN+rVV10", "program": "our DFT code"}, "notes": ["A learned potential took the relaxation's first steps, and DFT finished it. No distortion of lower symmetry was looked for, except any that an order of spins or orbitals brings, so the crystal may be unstable against one.", "The values with spin–orbit coupling rest on a further run, with no atom moved. All the others leave it out. In our tests on six compounds, our DFT code and VASP differed by 0.01 eV per atom on average in the coupling's effect on the formation energy.", "The hull is built from a list of measured and predicted phases of these elements, in the same method. Most of those were relaxed by a learned potential and then loosely by DFT, which in a few left the potential's cell as it was.", "Without spin–orbit coupling, which lowers free atoms of Tl, Pb, Bi and Po, the cohesive energy is too high.", "A label such as Sr1 counts that element's sites, in the structure's order.", "Our list of phases has no other structure of this formula, so none was compared.", "Without spin–orbit coupling, the gap in r²SCAN+rVV10 of a compound of Pb, Bi or Po can be far wider than the real one, as it is in PbTe and Bi₂Te₃.", "With spin–orbit coupling a gap in r²SCAN+rVV10 is usually too narrow, so it needn't be nearer the real one than the gap without."], "values": {"formation_energy_eV_per_atom": -1.344, "energy_above_hull_meV_per_atom": 32, "cohesive_energy_eV_per_atom": 3.86, "band_gap_eV": 0.74, "gap_is_direct": false, "least_direct_gap_eV": 0.91, "density_g_per_cm3": 5.29, "volume_Å3_per_atom": 31.43, "magnetic_order": "none", "formation_energy_with_spin_orbit_eV_per_atom": -1.332, "band_gap_with_spin_orbit_eV": 0.53, "least_direct_gap_with_spin_orbit_eV": 0.84, "dimensions_of_bonding": 3, "is_polar": false, "nearest_neighbours_Å": {"Sr–N": 2.55, "Sr–Bi": 3.36, "Sr–Te": 3.43}, "neighbours": {"Sr1": "1 N at 2.75 Å, 3 Bi (1 at 3.36 and 2 at 3.62 Å) and 2 Te at 3.62 Å", "Sr2": "1 N at 2.59 Å, 3 Te (1 at 3.43 and 2 at 3.62 Å) and 2 Bi at 3.61 Å", "Sr3": "2 N at 2.55 Å (180° apart), 2 Te at 3.49 Å and 2 Bi at 3.50 Å", "Bi": "9 Sr at 3.36 to 3.62 Å", "N": "6 Sr (4 at 2.55, 1 at 2.59 and 1 at 2.75 Å) [NSr₆ octahedron]", "Te": "9 Sr (1 at 3.43, 4 at 3.49 and 4 at 3.62 Å)"}, "shortest_distances_of_other_pairs_Å": {"Sr–Sr": 3.61}, "lowest_mixture_of_other_formulas": [{"formula": "Sr3BiN", "space_group": "Pm-3m", "share_of_atoms": 0.714, "formation_energy_eV_per_atom": -1.11, "structure_is_from": "the Materials Project"}, {"formula": "SrTe", "space_group": "Fm-3m", "share_of_atoms": 0.286, "formation_energy_eV_per_atom": -2.04, "structure_is_from": "the Materials Project"}], "energy_above_that_mixture_meV_per_atom": 32}, "structure": {"cell": {"a": 7.21, "b": 16.919, "c": 7.213}, "sites": [["Sr", "4c", 0, 0.0905, 0.25], ["Sr", "4c", 0, 0.406, 0.25], ["Sr", "8d", 0.25, 0.25, 0], ["Bi", "4c", 0, 0.8917, 0.25], ["N", "4c", 0, 0.2529, 0.25], ["Te", "4c", 0, 0.609, 0.25]], "relaxed_in": "r²SCAN+rVV10", "before_relaxation": {"source": "a calculated one from the Alexandria database", "space_group": "Cmcm", "cell": {"a": 7.294, "b": 17.089, "c": 7.298}, "sites": [["Sr", "4c", 0, 0.0911, 0.25], ["Sr", "4c", 0, 0.4055, 0.25], ["Sr", "8d", 0.25, 0.25, 0], ["Bi", "4c", 0, 0.892, 0.25], ["N", "4c", 0, 0.2531, 0.25], ["Te", "4c", 0, 0.6092, 0.25]]}}, "notes_on_the_results": {"notes": ["Through its 1 N and 2 Te, Sr1 shares edges with 4 Sr, and corners with 13 Sr (Sr–Te/N–Sr 85 to 180°). Through its 1 N and 3 Te, Sr2 shares edges with 6 Sr, and corners with 17 Sr (Sr–Te/N–Sr 85 to 180°). Through its 2 N and 2 Te, Sr3 shares edges with 8 Sr, and corners with 10 Sr (Sr–N/Te–Sr 94 to 178°). That count leaves out Bi.", "The formation energy is relative to fcc Sr (ferromagnetic in r²SCAN+rVV10, unlike the real metal; the moments lower that metal by about 8 meV per Sr atom), rhombohedral Bi, N₂ molecules and trigonal Te.", "No moments survive from a start with parallel spins.", "The band gap is indirect, from Γ to the zone-boundary point k = (0, 1, 0). The least direct gap lies at the zone-boundary point k = (0, 1, 0). Here k is in the reciprocal axes of the conventional cell.", "Spin–orbit coupling changes the gap by at most a third, and on average narrows the direct gaps by under a third of the least one, so the bands are taken not to be inverted by it."], "on_the_method": {"known_error": "On compounds with a large volume per atom in our tests, it missed measured formation enthalpies by 0.06 eV per atom and volumes by 1.7% on average. Its competing phases and elements may have used any of our builds. Put on one zero, their energies agreed within 0.13 meV per atom in nine of ten, but about one magnetic run in fifty ended in another state."}}, "run_times": {"relaxation_and_ground_state": ["The learned potential PET-MAD, first guess at the structure, which DFT may not use (14 atoms): 15 s on 4 vCPUs (AMD EPYC).", "Our DFT code, r²SCAN+rVV10 single point, 3 runs (14 atoms): from 9 s (36 k-points) to 18 s (90 k-points) on 4 vCPUs (AMD EPYC), summing to 41 s.", "Our DFT code, r²SCAN+rVV10 relaxation (14 atoms, 48 k-points, 5 steps): 11 s on 16 vCPUs (AMD EPYC).", "Our DFT code, r²SCAN+rVV10 single point with band energies, 2 runs (14 atoms, 75 k-points): 8 s (bands at 8 k-points) and 14 s (bands at 63 k-points) on 16 vCPUs (AMD EPYC).", "Our DFT code, r²SCAN+rVV10+SOC single point with band energies, 2 runs (14 atoms, 36 k-points): 22 s (bands at 11 k-points) and 22 s (with a search for the band edges over many further k-points) on 16 vCPUs (AMD EPYC).", "Together these used 24 vCPU-minutes."]}}